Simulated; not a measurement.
{"material": "amorphous SiO₂/largely crystalline HfO₂ with an oxide layer of 50% Ho and 50% W", "family": "dipole layers between amorphous silica and largely crystalline hafnia", "design": {"dopant": "W", "codopant": "Ho", "share": 50}, "added_cations_1e14_per_cm2": {"Ho": 3.63, "W": 3.63}, "method": "Learned potentials made this structure. NEP89 quenched the two films, and PET-MAD relaxed them, and then, with every mass set to 25 u, melted the middle of the stack at 5000 K, held it at 3200 K for 4.5 ps, cooled it to 1400 K in 9 ps and then to 100 K, and relaxed it. r²SCAN in our DFT code at 500 eV (PAW, Γ point, dipole correction) then relaxed it for up to 12 steps, towards 0.12 eV/Å. Atoms tagged 0 stayed where the potentials put them, and those tagged 2 moved as one body. The undoped stacks' and crystalline oxides' values were calculated beforehand in our DFT code, with the same PAW files. A threshold shift is the vacuum step of a blank, which is the same stack with a layer of HfO₂, less this stack's. The learned potential is poor for open 4f shells, so it melted Y in place of Ho, and only the DFT relaxation tells the two apart. There Ho is trivalent, with its 4f electrons held in the core, so their levels are left out of the gap.", "check_against_measurements": "This method missed its check: for six elements, differences between mean shifts were 0.32 V off, where 0.25 was allowed and predicting no change gives 0.44. That supports a large change's direction, and not its size. The other quantities are unchecked. No measured shift was compared for Ho. No measured shift was compared for W.", "limits": "There is no silicon channel, gate metal or fixed charge, and the layer was put at the interface by hand. The potentials have no explicit long-range electrostatics. PET-MAD's energies favour large dipoles more than r²SCAN's do, so it probably exaggerates differences between layers. The slab's free faces can set its gap. The melt's height is fixed by an assumed volume for each oxide, which the added thickness mostly repeats.", "note": "This is one small glass. Its step scatters from glass to glass by 0.6 to 1.2 V, depending on the layer, so only the mean of many is a prediction. A state's shares are as our DFT code divides it among the atoms, and another division would give other shares.", "caution": "Some of these results are doubtful; see the notes after them.", "zero_of_the_shifts": "The blank only adds HfO₂ to HfO₂, which should shift nothing, yet its vacuum step lies 0.26 ± 0.05 V from that of the stack with no layer, for an unknown cause. So the zero of these shifts is unsure by about that much, and those from the blank were mostly more negative than the measured ones. This layer's mean shift is negative from the blank and positive from the stack with no layer, so the calculation doesn't show which way it moves a threshold.", "threshold_shift_of_all_cells_V": {"mean": -0.226, "standard_error": 0.082, "cells": 126, "mean_from_the_stack_with_no_layer": 0.037}, "r2SCAN": {"vacuum_step_hafnia_less_silica_eV": -2.279, "slab_gap_eV": 1.46, "highest_filled_state_shares": {"Si": 0.04, "O": 0.95, "Hf": 0.0, "Ho": 0.01, "W": 0.0}, "lowest_empty_state_shares": {"Si": 0.0, "O": 0.38, "Hf": 0.05, "Ho": 0.01, "W": 0.56}, "threshold_shift_V": 0.484, "largest_force_left_eV_per_angstrom": 0.108, "dopants": {"Ho": {"effective_coordination_number": 4.85, "oxygen_bond_angstrom": 2.226, "share_of_its_oxygens_on_Si": 0.3, "share_of_its_oxygens_on_Hf": 0.4}, "W": {"effective_coordination_number": 4.35, "oxygen_bond_angstrom": 1.828, "share_of_its_oxygens_on_Si": 0.17, "share_of_its_oxygens_on_Hf": 0.5}}, "Si_O_Si_bridges": 43, "oxygens_on_one_Si": 10, "O_O_bonds": 0}, "structure_from_the_learned_potentials": {"cell_angstrom": [10.5, 10.5, 30.0], "elements": "Si O O Si O O Si O O O O O O O O O O O Si Si O Si O O O O Si Si O O Si O O Si Si O Si O Si Si O O O O Si Si O O O O O O O Si Si O O O Si Si Si O O Si O O O Si O O O Si O O O O Hf O O O O Hf O O O O Hf O O O O O O Hf O Hf O O Hf O O O O Hf Hf Hf Hf Hf O Hf Hf Hf Hf O Hf Hf Hf O Hf O O O O Hf O Hf O O O O O O O O O O Hf O O Hf O Hf O O Ho W O O O O Ho W O O W O O Ho O Ho O W O O O O O O O O", "tags": "00100110100011011001000010011011101100100111100001101101110010010111010111121121111211222212122221221222112121112122112211122111221212221122211211111111111111111111111111", "positions_angstrom": [[9.808, 4.388, 6.089], [6.827, 3.411, 7.883], [9.373, 6.82, 12.251], [0.954, 9.727, 6.537], [6.502, 7.398, 5.541], [4.951, 7.073, 9.932], [2.95, 4.467, 9.264], [2.878, 5.903, 8.445], [8.482, 7.458, 9.904], [0.759, 0.532, 5.551], [5.803, 4.938, 6.093], [9.678, 7.114, 7.545], [2.055, 8.645, 14.252], [4.325, 10.17, 11.409], [9.866, 4.404, 7.704], [2.832, 8.306, 9.177], [2.805, 3.609, 13.462], [4.779, 7.23, 7.378], [6.358, 0.833, 6.525], [8.937, 2.99, 11.786], [8.28, 4.0, 5.695], [10.03, 7.358, 5.981], [0.396, 3.266, 5.596], [7.738, 0.859, 7.423], [6.244, 4.482, 10.248], [0.888, 8.255, 5.855], [6.811, 3.658, 6.287], [9.828, 6.978, 10.682], [1.812, 10.21, 10.801], [4.859, 0.7, 7.241], [10.422, 4.219, 9.231], [2.768, 7.919, 11.757], [6.04, 5.899, 12.698], [3.263, 0.778, 7.675], [5.854, 3.316, 9.168], [3.165, 4.551, 10.905], [3.914, 7.117, 8.721], [10.159, 9.804, 7.559], [7.464, 0.851, 10.435], [6.037, 6.415, 6.736], [4.265, 3.652, 8.702], [5.134, 3.471, 12.349], [6.281, 1.861, 9.807], [1.487, 3.771, 9.087], [2.44, 7.368, 13.21], [0.844, 1.93, 6.402], [7.196, 6.24, 7.895], [6.655, 10.052, 5.544], [10.175, 5.834, 5.415], [3.029, 1.978, 11.56], [10.403, 5.651, 10.009], [2.39, 1.992, 6.964], [0.458, 8.095, 10.536], [3.202, 0.585, 10.785], [7.415, 8.677, 5.938], [8.049, 1.64, 11.734], [9.552, 3.31, 10.284], [3.354, 0.994, 9.236], [9.21, 0.554, 8.07], [8.287, 7.394, 8.313], [3.521, 3.422, 12.03], [6.299, 2.237, 5.68], [8.869, 8.301, 5.294], [1.967, 8.639, 10.495], [10.222, 1.77, 7.601], [7.067, 6.145, 15.347], [7.827, 4.123, 12.289], [6.306, 4.502, 11.864], [7.6, 8.695, 7.58], [8.878, 0.608, 9.614], [2.43, 9.941, 7.205], [10.156, 6.544, 13.632], [3.592, 2.75, 19.732], [5.348, 5.563, 19.313], [2.532, 9.213, 16.982], [6.28, 8.939, 24.695], [9.635, 4.376, 19.086], [0.714, 8.462, 19.629], [2.782, 8.942, 24.697], [9.481, 0.065, 20.802], [8.601, 8.274, 19.486], [3.254, 3.435, 15.336], [6.132, 2.542, 20.156], [4.527, 6.537, 22.693], [4.308, 8.387, 19.098], [3.965, 0.451, 18.64], [4.525, 2.539, 24.269], [9.778, 6.5, 24.654], [1.029, 9.261, 22.884], [2.779, 3.687, 24.706], [6.424, 2.814, 17.378], [6.276, 1.246, 24.64], [2.537, 6.414, 18.975], [2.779, 10.376, 23.164], [1.021, 1.291, 22.684], [6.281, 10.377, 23.167], [4.525, 1.286, 22.683], [9.572, 5.358, 14.569], [9.78, 10.381, 23.17], [9.78, 8.944, 24.702], [10.029, 2.912, 12.963], [4.53, 9.259, 22.878], [8.029, 1.29, 22.688], [4.53, 7.793, 24.274], [1.197, 6.636, 20.6], [7.888, 1.343, 20.606], [1.026, 2.539, 24.274], [1.816, 5.183, 17.613], [6.274, 3.688, 24.697], [9.948, 9.861, 19.026], [4.186, 6.813, 20.523], [6.908, 4.135, 15.818], [8.032, 7.793, 24.274], [2.698, 8.044, 21.079], [6.277, 5.127, 23.173], [2.778, 5.128, 23.179], [2.582, 9.384, 19.524], [2.901, 0.127, 21.021], [1.03, 7.795, 24.279], [9.777, 1.248, 24.644], [6.256, 0.078, 20.986], [10.495, 5.977, 18.008], [1.734, 6.771, 16.2], [9.779, 5.13, 23.18], [8.032, 6.539, 22.692], [2.428, 1.94, 18.173], [0.976, 3.494, 18.483], [1.163, 0.43, 18.711], [8.03, 4.013, 22.887], [8.033, 9.262, 22.881], [8.089, 0.678, 18.516], [2.779, 6.5, 24.65], [1.211, 6.334, 13.237], [2.775, 1.246, 24.635], [1.028, 4.014, 22.892], [6.282, 6.497, 24.644], [4.592, 1.146, 20.6], [6.2, 7.49, 20.797], [4.524, 4.01, 22.882], [8.027, 2.541, 24.274], [9.776, 3.69, 24.706], [5.136, 3.706, 18.84], [2.786, 5.4, 21.132], [1.025, 6.542, 22.696], [4.913, 9.191, 17.223], [7.196, 7.205, 19.345], [3.532, 3.92, 17.499], [6.957, 9.891, 10.734], [6.704, 10.491, 16.281], [10.099, 7.755, 14.762], [10.067, 3.245, 14.992], [5.509, 6.801, 14.387], [6.006, 8.316, 13.698], [4.775, 7.481, 15.898], [7.712, 1.338, 16.768], [6.696, 7.812, 17.739], [8.701, 4.31, 16.874], [9.042, 6.598, 16.436], [7.637, 2.466, 15.124], [5.577, 8.506, 11.355], [3.738, 6.582, 13.736], [1.287, 8.428, 15.951], [7.938, 5.603, 19.06], [10.153, 5.333, 20.773], [5.03, 4.458, 15.282], [8.904, 2.855, 19.979], [10.317, 8.84, 16.994], [9.422, 1.196, 16.316], [1.473, 4.167, 15.801], [2.841, 1.704, 16.247]]}, "structure_after_r2SCAN": {"cell_angstrom": [10.5, 10.5, 30.0], "elements": "Si O O Si O O Si O O O O O O O O O O O Si Si O Si O O O O Si Si O O Si O O Si Si O Si O Si Si O O O O Si Si O O O O O O O Si Si O O O Si Si Si O O Si O O O Si O O O Si O O O O Hf O O O O Hf O O O O Hf O O O O O O Hf O Hf O O Hf O O O O Hf Hf Hf Hf Hf O Hf Hf Hf Hf O Hf Hf Hf O Hf O O O O Hf O Hf O O O O O O O O O O Hf O O Hf O Hf O O Ho W O O O O Ho W O O W O O Ho O Ho O W O O O O O O O O", "tags": "00100110100011011001000010011011101100100111100001101101110010010111010111121121111211222212122221221222112121112122112211122111221212221122211211111111111111111111111111", "positions_angstrom": [[9.808, 4.388, 6.089], [6.827, 3.411, 7.883], [9.302, 6.818, 12.218], [0.954, 9.727, 6.537], [6.502, 7.398, 5.541], [4.945, 7.09, 9.934], [2.944, 4.469, 9.242], [2.878, 5.903, 8.445], [8.482, 7.478, 9.897], [0.759, 0.532, 5.551], [5.803, 4.938, 6.093], [9.678, 7.114, 7.545], [2.02, 8.732, 14.087], [4.286, 10.26, 11.477], [9.866, 4.404, 7.704], [2.824, 8.307, 9.164], [2.757, 3.698, 13.386], [4.779, 7.23, 7.378], [6.358, 0.833, 6.525], [8.936, 3.01, 11.767], [8.28, 4.0, 5.695], [10.03, 7.358, 5.981], [0.396, 3.266, 5.596], [7.738, 0.859, 7.423], [6.224, 4.506, 10.249], [0.888, 8.255, 5.855], [6.811, 3.658, 6.287], [9.813, 6.974, 10.669], [1.794, 10.194, 10.805], [4.859, 0.7, 7.241], [10.417, 4.222, 9.221], [2.829, 7.899, 11.719], [6.008, 5.864, 12.748], [3.263, 0.778, 7.675], [5.858, 3.328, 9.166], [3.17, 4.6, 10.874], [3.914, 7.117, 8.721], [10.159, 9.804, 7.559], [7.473, 0.865, 10.445], [6.037, 6.415, 6.736], [4.265, 3.652, 8.702], [5.095, 3.444, 12.316], [6.299, 1.891, 9.833], [1.483, 3.766, 9.094], [2.424, 7.377, 13.167], [0.844, 1.93, 6.402], [7.196, 6.24, 7.895], [6.655, 10.052, 5.544], [10.175, 5.834, 5.415], [2.924, 2.025, 11.517], [10.399, 5.648, 10.011], [2.39, 1.992, 6.964], [0.47, 8.07, 10.59], [3.151, 0.611, 10.789], [7.415, 8.677, 5.938], [8.088, 1.635, 11.747], [9.516, 3.32, 10.256], [3.349, 0.98, 9.24], [9.21, 0.554, 8.07], [8.287, 7.394, 8.313], [3.483, 3.448, 11.973], [6.299, 2.237, 5.68], [8.869, 8.301, 5.294], [1.969, 8.626, 10.488], [10.222, 1.77, 7.601], [7.127, 6.418, 15.33], [7.79, 4.107, 12.293], [6.271, 4.494, 11.862], [7.6, 8.695, 7.58], [8.875, 0.594, 9.617], [2.43, 9.941, 7.205], [10.107, 6.612, 13.587], [3.622, 2.991, 19.522], [5.372, 5.737, 19.236], [2.532, 9.451, 16.78], [6.25, 9.163, 24.466], [9.635, 4.598, 18.92], [0.706, 8.73, 19.421], [2.752, 9.166, 24.468], [9.515, 0.35, 20.605], [8.647, 8.569, 19.486], [3.331, 3.709, 15.223], [6.133, 2.763, 19.977], [4.497, 6.76, 22.464], [4.317, 8.629, 18.899], [3.97, 0.678, 18.427], [4.495, 2.762, 24.04], [9.748, 6.724, 24.425], [0.999, 9.485, 22.655], [2.749, 3.911, 24.477], [6.537, 3.046, 17.167], [6.246, 1.469, 24.411], [2.583, 6.701, 18.784], [2.749, 10.6, 22.934], [0.991, 1.514, 22.455], [6.251, 10.6, 22.938], [4.495, 1.51, 22.454], [9.516, 5.439, 14.55], [9.75, 10.604, 22.941], [9.75, 9.168, 24.472], [10.069, 3.012, 12.91], [4.5, 9.483, 22.649], [7.999, 1.513, 22.458], [4.5, 8.016, 24.044], [1.152, 6.878, 20.368], [7.867, 1.548, 20.4], [0.996, 2.762, 24.045], [1.852, 5.419, 17.478], [6.244, 3.911, 24.467], [9.963, 10.137, 18.822], [4.16, 7.049, 20.316], [7.121, 4.373, 15.604], [8.002, 8.016, 24.045], [2.666, 8.28, 20.87], [6.247, 5.351, 22.944], [2.748, 5.352, 22.95], [2.581, 9.608, 19.306], [2.891, 0.362, 20.796], [1.0, 8.018, 24.05], [9.747, 1.472, 24.415], [6.235, 0.294, 20.768], [10.568, 6.247, 17.99], [1.706, 7.008, 16.113], [9.749, 5.354, 22.951], [8.002, 6.762, 22.462], [2.441, 2.182, 18.016], [0.981, 3.721, 18.304], [1.176, 0.68, 18.51], [8.0, 4.236, 22.658], [8.003, 9.485, 22.652], [8.028, 0.827, 18.356], [2.749, 6.723, 24.421], [1.157, 6.389, 13.178], [2.745, 1.469, 24.406], [0.998, 4.238, 22.663], [6.252, 6.72, 24.415], [4.584, 1.375, 20.383], [6.162, 7.771, 20.64], [4.494, 4.233, 22.652], [7.997, 2.765, 24.044], [9.746, 3.913, 24.477], [5.201, 3.936, 18.643], [2.731, 5.635, 20.903], [0.995, 6.765, 22.467], [4.95, 9.409, 17.048], [7.248, 7.532, 19.253], [3.585, 4.212, 17.34], [6.924, 9.921, 10.748], [6.712, 10.736, 16.074], [10.067, 7.86, 14.67], [10.205, 3.368, 14.912], [5.461, 6.846, 14.388], [5.859, 8.344, 13.589], [4.772, 7.596, 15.889], [7.761, 1.536, 16.613], [6.766, 8.188, 17.659], [8.771, 4.556, 16.827], [9.084, 6.826, 16.402], [7.85, 2.667, 14.992], [5.502, 8.579, 11.328], [3.653, 6.562, 13.811], [1.26, 8.651, 15.797], [7.983, 5.941, 18.858], [10.11, 5.546, 20.632], [5.185, 4.679, 15.188], [8.823, 3.069, 19.702], [10.274, 9.031, 16.847], [9.514, 1.386, 16.283], [1.543, 4.445, 15.66], [2.858, 1.987, 16.088]]}, "notes_on_the_results": {"known_limit": "Where our DFT code holds a lanthanide's 4f shell in the core, it uses pslibrary's PAW files with an added f projector. That projector was set by agreement with VASP, so a repeat in VASP isn't wholly independent. "}, "run_times": ["melt and quench of 2 cells with the learned potential PET-MAD, 64 runs (170 atoms): 2,266 to 6,085 s each on 4 vCPUs (AMD EPYC, Intel Xeon).", "r²SCAN relaxation in our DFT code, 127 runs (170 atoms): 151 to 2,371 s each on 16 vCPUs (AMD EPYC, Intel Xeon).", "HSE06 single point in our DFT code, 4 runs (170 atoms): 523 to 592 s each on 16 vCPUs (AMD EPYC)."]}